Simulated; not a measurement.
{"formula": "CaHAsO4·2H2O", "space_group": "Cc", "property": "Bader charges", "method": {"name": "r²SCAN+rVV10, with Bader's analysis of the density", "program": "our DFT code", "known_error": "In our tests on over 100 crystals, our DFT code's and VASP's mean charges of an element differed by 0.01 e in the median, and by about 0.3 e at most, in perchlorates, where our DFT code's match a calculation with all the electrons."}, "notes": ["A Bader charge is not an oxidation state: in a salt it's usually smaller, and in an alloy it also counts how the atoms share the space.", "Our own script averages the atoms' charges, and gives any maximum of the density on a bond between two like atoms of a non-metal or metalloid to those atoms.", "The remaining notes are on the crystal's structure and ground state.", "The gap in r²SCAN+rVV10 is typically 20 to 30% too narrow, by our tests."], "caution": "The crystal's structure or ground state is in some doubt; see the notes after the results.", "structure": {"cell": {"a": 6.506, "b": 15.32, "c": 5.922, "beta": 121.09}, "sites": [["Ca", "4a", 0, 0.1714, 0], ["H", "4a", 0.0929, 0.4337, 0.1073], ["H", "4a", 0.2487, 0.0095, 0.3468], ["H", "4a", 0.2353, 0.085, 0.5176], ["H", "4a", 0.2625, 0.4899, 0.7695], ["H", "4a", 0.2982, 0.3344, 0.9051], ["As", "4a", 0.4806, 0.1753, 0.9844], ["O", "4a", 0.0878, 0.2792, 0.3113], ["O", "4a", 0.2363, 0.374, 0.7485], ["O", "4a", 0.2505, 0.0737, 0.3628], ["O", "4a", 0.2514, 0.4466, 0.2585], ["O", "4a", 0.2633, 0.1012, 0.8289], ["O", "4a", 0.374, 0.2494, 0.109]], "relaxed_in": "r²SCAN+rVV10", "starting_structure": "a measured one from the Crystallography Open Database"}, "values": {"mean_charges_e": {"Ca": 1.67, "H": 0.63, "As": 2.8, "O": -1.27}, "mean_basin_volumes_Å3": {"Ca": 11.7, "H": 1.7, "As": 7.7, "O": 16.4}}, "ground_state": {"method": "r²SCAN+rVV10", "program": "our DFT code", "energy_above_hull_meV_per_atom": 1, "magnetic_order": "none"}, "notes_on_the_results": {"notes": ["The remaining notes are on the crystal's structure and ground state.", "Learned potentials relaxed some other structures of this formula and put them higher, and DFT didn't calculate them, so one may still be lower."]}, "run_times": {"this_property": ["Our DFT code, r²SCAN+rVV10 single point with Bader charges (26 atoms, 168 k-points): 21 s on 16 vCPUs (AMD EPYC)."]}}